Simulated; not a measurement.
{"formula": "AgAu2O4", "space_group": "I4_1/a", "property": "orbital make-up of the electronic states", "method": {"name": "r²SCAN, with Löwdin's projections of the states", "program": "our DFT code", "known_error": "In our tests on 61 crystals, our DFT code and VASP agreed within 0.05 eV on a centre and 1 point on a share nine times in ten, but another choice of orbitals often changes a share by 10 to 60% of itself, and typically moves a centre by 0.1 eV, or by 0.3 for an early metal's d and 0.7 for a metal's p."}, "notes": ["Our DFT code projects the states on free atoms' orbitals, made orthogonal by Löwdin's method, and our own script averages over energy, so counts and shares are approximate.", "A shell's centre is the mean energy of the middle 80% of its filled states, over all its element's atoms, and its marks are the means around their 10% and 90% points. Its count includes its share of the bonds, so a formally empty shell has one too.", "What a shell has below the lowest energy that is counted, as in the 2s bands of N, O and F, is left out, so its count can be short.", "Energies are from the valence-band top, and states are counted down to −12 eV. A shell may have gaps between its marks, so its centre is a mean and needn't be a level. Weight in a distant band can pull a mark far out, and the centre too.", "The shares of the highest filled and the lowest empty state are means over any states that are degenerate with them. Those within 0.3 eV can differ, since a flatter band nearby can outweigh that state.", "The rest of the states lies in shells that aren't named, such as most elements' outer s, or in no orbital, as between the atoms. Most metals' empty p shells aren't projected on, so their neighbours' counts and shares take in part of that weight.", "These states are calculated without spin–orbit coupling, which would split Au 5d.", "The remaining notes are on the crystal's structure and ground state.", "r²SCAN can choose the wrong magnetic order, or give one to a crystal that really has none."], "caution": "The crystal's structure or ground state is in some doubt; see the notes after the results.", "structure": {"origin_choice": 2, "cell": {"a": 5.854, "c": 10.6}, "sites": [["Ag", "4a", 0, 0.25, 0.125], ["Au", "8d", 0, 0, 0.5], ["O", "16f", 0.1891, 0.0405, 0.344]], "relaxed_in": "r²SCAN", "starting_structure": "a calculated one from the Open Quantum Materials Database"}, "values": {"filled_shells": {"Ag 4d": {"electrons_per_atom": 9.5, "centre_eV": -2.95, "lower_mark_eV": -4.9, "upper_mark_eV": -1.4}, "Au 5d": {"electrons_per_atom": 8.8, "centre_eV": -4.69, "lower_mark_eV": -7.3, "upper_mark_eV": -1.7}, "O 2p": {"electrons_per_atom": 4.9, "centre_eV": -3.81, "lower_mark_eV": -7.2, "upper_mark_eV": -1.1}}, "shares_within_0.3_eV_of_the_valence_band_top_percent": {"O 2p": 57, "Ag 4d": 25, "Au 5d": 15, "the rest": 4}, "shares_within_0.3_eV_of_the_conduction_band_bottom_percent": {"O 2p": 49, "Ag 4d": 36, "Au 5d": 10, "the rest": 5}, "shares_of_the_highest_filled_state_percent": {"O 2p": 57, "Ag 4d": 24, "Au 5d": 16, "the rest": 3}, "shares_of_the_lowest_empty_state_percent": {"O 2p": 45, "Ag 4d": 24, "Au 5d": 24, "the rest": 8}, "other_spins_edge_below_the_valence_band_top_eV": 0.25, "other_spins_edge_above_the_conduction_band_bottom_eV": 1.09, "top_and_bottom_have_opposite_spins": true}, "ground_state": {"method": "r²SCAN", "program": "our DFT code", "energy_above_hull_meV_per_atom": 0, "magnetic_order": "ferromagnetic"}, "notes_on_the_results": {"notes": ["The remaining notes are on the crystal's structure and ground state.", "Without a U, the gap in r²SCAN of a compound with moments on an open d shell can be several times too narrow."]}, "run_times": {"this_property": ["Our DFT code, r²SCAN single point with density of states (14 atoms, 6×6×6 k-mesh, 11×11×11 k-mesh for the density of states, spin-polarised): 41 s on 16 vCPUs (AMD EPYC)."]}}